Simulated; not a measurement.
{"series": "Interstitials at the coherent twin boundary on (1 1 1) in fcc Co", "what_changes": "the guest", "about": "These values are gathered from the members' own records, and the series may have further members that aren't given here. A pair of members is compared in the methods that have both. The methods disagree on it if two put it in opposite orders, each by more than any stated margin, and it's otherwise too close to tell if one is within that margin. Signs are counted likewise. A percentage is null where the mean size is within the margin. Agreement between methods doesn't show that they're right.", "quantities": [{"quantity": "the segregation energy on the lowest site found in the fault's own layers, in eV", "methods_and_checks": ["Each energy is against a site far from the fault, and is negative where the fault binds the guest. These segregation energies haven't been checked against measurements."], "members": [{"member": "interstitial H"}, {"member": "interstitial B"}, {"member": "interstitial C"}, {"member": "interstitial N"}, {"member": "interstitial O"}, {"member": "interstitial F"}]}]}